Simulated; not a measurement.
{"formula": "FeZrI6", "space_group": "P-31m", "property": "Bader charges", "method": {"name": "r²SCAN+U+rVV10 (U = 2.5 eV on Fe), with Bader's analysis of the density", "program": "our DFT code", "known_error": "In our tests on over 100 crystals, our DFT code's and VASP's mean charges of an element differed by 0.01 e in the median, and by about 0.3 e at most, in perchlorates, where our DFT code's match a calculation with all the electrons."}, "notes": ["A Bader charge is not an oxidation state: in a salt it's usually smaller, and in an alloy it also counts how the atoms share the space.", "Our own script averages the atoms' charges, and gives any maximum of the density on a bond between two like atoms of a non-metal or metalloid to those atoms.", "The values leave out spin–orbit coupling.", "The remaining notes are on the crystal's structure and ground state.", "In our tests on five chlorides and bromides, the gap in r²SCAN with a U was up to 1.5 eV too narrow.", "With spin–orbit coupling a gap in r²SCAN+U+rVV10 is usually too narrow, so it needn't be nearer the real one than the gap without.", "r²SCAN+U+rVV10 can choose the wrong magnetic order, or give one to a crystal that really has none."], "structure": {"cell": {"a": 7.198, "c": 6.662}, "sites": [["Fe", "1a", 0, 0, 0], ["Zr", "1b", 0, 0, 0.5], ["I", "6k", 0.3215, 0, 0.2473]], "relaxed_in": "r²SCAN+U+rVV10 (U = 2.5 eV on Fe)", "starting_structure": "a calculated one from the Alexandria database"}, "values": {"mean_charges_e": {"Fe": 1.02, "Zr": 2.02, "I": -0.51}, "mean_basin_volumes_Å3": {"Fe": 12.8, "Zr": 14.0, "I": 45.3}}, "ground_state": {"method": "r²SCAN+U+rVV10", "program": "our DFT code", "energy_above_hull_meV_per_atom": 3, "magnetic_order": "antiferromagnetic"}, "notes_on_the_results": {"notes": ["The remaining notes are on the crystal's structure and ground state.", "The crystal's relaxation began in space group C2/m with 8 atoms in the primitive cell, and ended within 0.03 Å of the higher symmetry of space group P-31m."]}, "run_times": {"this_property": ["Our DFT code, r²SCAN+U+rVV10 single point with Bader charges (16 atoms, 80 k-points, spin-polarised): 68 s on 16 vCPUs (Intel Xeon)."]}}